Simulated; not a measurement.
{"film": "amorphous SiOₓ with x = 1.75", "guest": "Na", "charge": "+1", "method": "Plane-wave PAW DFT in our DFT code, at Γ, in fixed periodic cells with one added atom of the guest. Many starts were proposed by a learned potential, and r²SCAN found every structure here, with a cutoff of 330 eV, coarse grids and a held total spin. Energies are single points at those structures, with a free spin and the program's search for lower electronic states, in r²SCAN, r²SCAN+rVV10 and PBEsol at 570 eV, and in HSE06 and DD-PBE0 at 510 eV. (The cutoffs are smooth, and the program's warnings quote their upper ends, 10% higher.) Another method may prefer another site, spin or path than r²SCAN's. DD-PBE0 is PBE0 with 1/ε∞ of exact exchange, here 0.43. A full shell with a wide gap was tested for a magnetic state only in r²SCAN. There is no spin–orbit coupling, and no thermal or zero-point term. A cell's highest filled and lowest empty Kohn–Sham levels are given where they lie at the guest, shifted for its images, which can put them outside the gap.", "cells": "The film is modelled by 5 periodic cells, with no surface, which were chosen from 12 for a low energy and a wide gap. Each was built from chosen groups, with no dangling bond, by Wooten, Winer and Weaire's bond switching on our own rough springs, at a chosen 2.2 g/cm³, so its chemistry is assumed, and a deposited film has more defects. The learned potential PET-MAD-S 1.6 then relaxed each, with or without a brief anneal, and kept whichever of 30 or more local disturbances lowered it, and r²SCAN+rVV10 relaxed it to zero stress. This record uses 2 of them.", "check_against_measurements": "This film and charge haven't been checked. In the method's main check, which it missed, singly charged ions' barriers in SiO₂ and As₂Se₃ were about a quarter too low. Six looser comparisons were from 56% too low to 31% too high, and four disputed or doubtful measurements were missed by factors of 2 to 9.", "known_errors": "Cells' barriers scatter by a median 21% of their mean. A missed chain leaves a barrier too high, and a missed site too low. Searched twice as hard from another seed, 11 barriers under 2.8 eV moved by a mean of 7% (37% at worst). Higher ones are usually too high: 11 moved by a mean of 12% (39% at worst), mostly downwards. The RPA, at r²SCAN's structures, differed from 113 full shells' barriers by a mean of 4%, and VASP's r²SCAN from 14 barriers by 1%. In cells four times as large, 9 barriers at charge +1 moved by a mean of 1.4%, and 3 other saddles weren't found again. Real films have rarer and deeper traps, and other defects, than a few small cells do.", "film_alone": {"atoms_in_a_cell": {"Si": 40, "O": 70}, "density_g_per_cm3": 2.28, "r²SCAN_permittivity_at_Γ_as_a_median_of_three_cells": {"static": 4.16, "optical": 2.35}, "gap_at_Γ_eV": {"r²SCAN": 4.88, "r²SCAN+rVV10": 4.83, "PBEsol": 4.38, "HSE06": 5.78, "DD-PBE0": 8.06}}, "definitions": "A cell's barrier is the highest top on the lowest chain of hops found that takes the guest from its lowest site to a site at least 10 Å away, and counts from the lowest site. The search, in r²SCAN, pulled the guest from the low sites in many directions, ran elastic bands between some of them, converged the saddles that mattered, and relaxed to both sides of each. The other methods were run only at the first site and r²SCAN's one or two highest tops, so they can miss their own highest. It's that atom's own barrier, with no field and no other defect. The charge is the whole cell's, and the barrier has no correction for its images. The film's strain energy is that of its atoms as they stand, with the guest taken away, over the untouched film. Its lasting change compares the last site with the first, each emptied and relaxed. Two of the film's atoms count as bonded up to 0.33 Å over their covalent radii's sum, unless both are Si, Ge, B or P and they share two or more N, O or C neighbours. A bond is listed as broken or made only if their distance also changes by over 0.5 Å, and a metal's contacts with metals, Si or Ge aren't listed.", "this_charge's_mean_energy_over_the_stablest_at_mid-gap_eV": {"r²SCAN": 0.0, "HSE06": 0.0}, "mean_barrier_eV": {"r²SCAN": 0.64, "r²SCAN+rVV10": 0.65, "PBEsol": 0.6, "HSE06": 0.64, "DD-PBE0": 0.64}, "methods_spread_percent_of_r²SCAN's": 8, "methods_agree_on_the_cells'_order": true, "rates": {"about": "log₁₀ of the rate a second of such a move, from each method's mean barrier, with an assumed prefactor of 10¹³ a second, no field, and the film and the charge unchanged. An error of 0.2 eV is 1.5 powers of ten at 400 °C.", "100 °C": {"r²SCAN": 4.4, "r²SCAN+rVV10": 4.2, "PBEsol": 4.9, "HSE06": 4.4, "DD-PBE0": 4.4, "r²SCAN's_slowest_and_fastest_cells": [3.1, 5.6]}, "400 °C": {"r²SCAN": 8.2, "r²SCAN+rVV10": 8.1, "PBEsol": 8.5, "HSE06": 8.2, "DD-PBE0": 8.2, "r²SCAN's_slowest_and_fastest_cells": [7.5, 8.9]}}, "by_cell": {"cell 1": {"search": "153 pulls and 9 bands met 28 sites and 3 converged saddles, in 3,043 force calls, until nothing was left to try.", "barrier_eV": {"r²SCAN": 0.73, "r²SCAN+rVV10": 0.73, "PBEsol": 0.68, "HSE06": 0.75, "DD-PBE0": 0.75, "RPA on r²SCAN's orbitals, at Γ only, with a screening cutoff of 400 eV": 0.77}, "r²SCAN": {"lowest_site": {"film's_bonds_changed": "none", "neighbours_Å": "O 2.29, O 2.34, O 2.38, O 2.47, O 2.62, O 2.84", "cell's_moment_μB": 0, "film's_strain_energy_eV": 0.39, "atoms_within_3.6_Å_of_the_guest_xyz": "O -1.10 0.88 -1.81; O 0.16 -2.33 -0.21; O 1.24 0.09 2.03; O -1.48 -1.27 1.52; O 2.58 -0.45 -0.17; O -2.29 1.65 0.35; Si -1.03 -2.68 0.87; Si 2.73 0.10 1.36; Si -2.23 1.94 -1.24; Si -0.53 0.62 -3.34; O 0.15 -0.83 -3.37"}, "highest_top": {"distance_from_the_lowest_site_Å": 3.0, "film's_bonds_changed_since_then": "none", "neighbours_Å": "O 2.27, O 2.38, O 2.42, O 2.55, O 2.66, O 2.82", "cell's_moment_μB": 0, "film's_strain_energy_eV": 0.5, "atoms_within_3.6_Å_of_the_guest_xyz": "O 1.38 0.26 1.79; O -1.15 0.09 2.08; O -1.71 0.39 -1.67; O 1.87 0.04 -1.74; O -2.34 -1.24 0.27; O -0.41 2.47 -1.29; Si -2.26 -1.10 -1.33; Si 0.23 0.22 2.97; Si -0.80 1.46 -2.51; O -1.13 -2.14 -1.86; Si 2.93 0.16 1.24; Si -2.46 -0.86 1.84; Si 2.90 1.06 -0.94; O 0.54 3.03 1.12; Si 1.06 0.22 -3.18; Si 0.78 3.25 -0.49; O 2.18 2.53 -0.89"}, "hops": [{"top_eV": 0.73, "neighbours_at_the_top_Å": "O 2.27, O 2.38, O 2.42, O 2.55, O 2.66, O 2.82", "next_site_eV": 0.17, "neighbours_there_Å": "O 2.41, O 2.43, O 2.50, O 2.54", "guest_moves_Å": 5.3, "film's_largest_move_Å": 0.2}, {"top_eV": 0.44, "neighbours_at_the_top_Å": "O 2.47, O 2.50, O 2.50", "next_site_eV": 0.36, "neighbours_there_Å": "O 2.36, O 2.48, O 2.51, O 2.72", "guest_moves_Å": 5.0, "film's_largest_move_Å": 0.2, "lesser_sites_passed": 1}], "film's_bonds_changed_at_the_end": "none", "lasting_change_in_the_film_eV": 0.0}}, "cell 2": {"search": "166 pulls and 10 bands met 23 sites and 10 converged saddles, in 4,046 force calls, of which the last 3,530 gained little or nothing.", "barrier_eV": {"r²SCAN": 0.55, "r²SCAN+rVV10": 0.57, "PBEsol": 0.52, "HSE06": 0.53, "DD-PBE0": 0.53}, "r²SCAN": {"lowest_site": {"film's_bonds_changed": "none", "neighbours_Å": "O 2.42, O 2.47, O 2.61, O 2.61", "cell's_moment_μB": 0, "film's_strain_energy_eV": 0.31, "atoms_within_3.6_Å_of_the_guest_xyz": "O 0.16 -2.41 -0.03; O 1.63 -1.04 -1.54; O 0.57 0.37 2.52; O 1.08 2.27 0.71; Si 1.39 -2.58 -1.08; Si 1.51 1.69 2.18; O -1.26 3.11 0.47"}, "highest_top": {"distance_from_the_lowest_site_Å": 6.4, "film's_bonds_changed_since_then": "none", "neighbours_Å": "O 2.34, O 2.71", "cell's_moment_μB": 0, "film's_strain_energy_eV": 0.31, "atoms_within_3.6_Å_of_the_guest_xyz": "O -0.64 1.51 -1.67; O 1.91 1.26 -1.46; O -2.78 0.21 -1.15; Si 0.77 2.26 -2.03; O -2.66 1.19 1.21; O 3.03 -0.81 -0.42; Si -2.00 0.90 -2.40; Si 3.32 0.75 -0.80"}, "hops": [{"top_eV": 0.55, "neighbours_at_the_top_Å": "O 2.34, O 2.71", "next_site_eV": 0.14, "neighbours_there_Å": "O 2.40, O 2.44, O 2.54, O 2.61, O 2.79", "guest_moves_Å": 7.8, "film's_largest_move_Å": 0.3, "lesser_sites_passed": 4}, {"top_eV": 0.39, "neighbours_at_the_top_Å": "O 2.40, O 2.59, O 2.63, O 2.80", "next_site_eV": 0.03, "neighbours_there_Å": "O 2.50, O 2.50, O 2.52, O 2.57", "guest_moves_Å": 4.7, "film's_largest_move_Å": 0.2}], "film's_bonds_changed_at_the_end": "none", "lasting_change_in_the_film_eV": 0.0}}}, "run_times": ["further relaxations at one charge, in r²SCAN at the searches' cutoff, in our DFT code, 2 runs (111 atoms): 775 to 1,495 s each on 8 vCPUs (AMD EPYC, Intel Xeon).", "a stretch of the search for hops, in r²SCAN at the searches' cutoff, in our DFT code, 4 runs (111 atoms): 717 to 7,355 s each on 8 vCPUs (AMD EPYC, Intel Xeon).", "single points in r²SCAN, with the search for lower states, in our DFT code, 4 runs (110 to 111 atoms): 78 to 220 s each on 8 vCPUs (AMD EPYC, Intel Xeon).", "single points in r²SCAN, then r²SCAN+rVV10, then PBEsol, with the search for lower states, in our DFT code, 5 runs (111 atoms): 50 to 90 s each on 8 vCPUs (AMD EPYC, Intel Xeon).", "single points in HSE06, then DD-PBE0, with the search for lower states, in our DFT code, 5 runs (111 atoms): 13 to 18 s each on one H200.", "relaxations of the film with the guest taken out, in r²SCAN at the searches' cutoff, in our DFT code, 2 runs (110 atoms): 83 to 116 s each on 4 vCPUs (AMD EPYC).", "single point with r²SCAN, then the RPA, in our DFT code, 2 runs (111 atoms): 44 s each on one H200."]}